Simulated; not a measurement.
{"material": "amorphous SiO₂/largely crystalline HfO₂ with an oxide layer of 75% Sr and 25% La", "family": "dipole layers between amorphous silica and largely crystalline hafnia", "design": {"dopant": "La", "codopant": "Sr", "share": 75}, "added_cations_1e14_per_cm2": {"La": 1.81, "Sr": 5.44}, "method": "Learned potentials made this structure. NEP89 quenched the two films, and PET-MAD relaxed them, and then, with every mass set to 25 u, melted the middle of the stack at 5000 K, held it at 3200 K for 4.5 ps, cooled it to 1400 K in 9 ps and then to 100 K, and relaxed it. r²SCAN at 500 eV (PAW, Γ point, dipole correction) then relaxed it for up to 12 steps, towards 0.12 eV/Å. Atoms tagged 0 stayed where the potentials put them, and those tagged 2 moved as one body. The undoped stacks' and crystalline oxides' values were calculated beforehand in the DFT code, with the same PAW files. A threshold shift is the vacuum step of a blank, which is the same stack with a layer of HfO₂, less this stack's.", "check_against_measurements": "This method missed its check: for six elements, differences between mean shifts were 0.32 V off, where 0.25 was allowed and predicting no change gives 0.44. That supports a large change's direction, and not its size. The other quantities are unchecked. Measured with Sr alone, in other stacks: the most negative of five caps of unknown dose (Kirsch et al., Applied Physics Letters, 2008), whose shifts were 0.25 to 0.6 V in size (Sivasubramani et al., VLSI Symposium 2007).", "limits": "There is no silicon channel, gate metal or fixed charge, and the layer was put at the interface by hand. The potentials have no explicit long-range electrostatics. PET-MAD's energies favour large dipoles more than r²SCAN's do, so it probably exaggerates differences between layers. The slab's free faces can set its gap. The melt's height is fixed by an assumed volume for each oxide, which the added thickness mostly repeats.", "note": "This is one small glass. Its step scatters from glass to glass by 0.6 to 1.2 V, depending on the layer, so only the mean of many is a prediction. A state's shares are as the DFT code divides it among the atoms, and another division would give other shares.", "zero_of_the_shifts": "The blank only adds HfO₂ to HfO₂, which should shift nothing, yet its vacuum step lies 0.26 ± 0.05 V from that of the stack with no layer, for an unknown cause. So the zero of these shifts is unsure by about that much, and those from the blank were mostly more negative than the measured ones.", "threshold_shift_of_all_cells_V": {"mean": -1.017, "standard_error": 0.077, "cells": 128, "mean_from_the_stack_with_no_layer": -0.752}, "r2SCAN": {"vacuum_step_hafnia_less_silica_eV": -1.684, "slab_gap_eV": 3.626, "highest_filled_state_shares": {"O": 0.95, "Si": 0.03, "Hf": 0.0, "Sr": 0.01, "La": 0.0}, "lowest_empty_state_shares": {"O": 0.4, "Si": 0.0, "Hf": 0.6, "Sr": 0.0, "La": 0.0}, "threshold_shift_V": -0.145, "largest_force_left_eV_per_angstrom": 0.112, "dopants": {"La": {"effective_coordination_number": 4.53, "oxygen_bond_angstrom": 2.4, "share_of_its_oxygens_on_Si": 0.38, "share_of_its_oxygens_on_Hf": 0.5}, "Sr": {"effective_coordination_number": 5.4, "oxygen_bond_angstrom": 2.537, "share_of_its_oxygens_on_Si": 0.59, "share_of_its_oxygens_on_Hf": 0.45}}, "Si_O_Si_bridges": 42, "oxygens_on_one_Si": 12, "O_O_bonds": 0}, "structure_from_the_learned_potentials": {"cell_angstrom": [10.5, 10.5, 29.0], "elements": "O O Si O O Si O O O O Si Si O Si O O Si Si Si O Si O O O Si Si O O O O Si Si O O O O Si O O O O O Si O Si Si O Si O O O O Si O O O O O O O O Si O Si Si Si O O Si O O O O O Hf O O O O O O Hf Hf Hf Hf O Hf Hf O O O O O O O Hf O Hf O O O O O O Hf O Hf Hf O O Hf O Hf O O O O O Hf Hf Hf O O Hf O O O Hf O O O Hf Hf O O Hf O O O O Hf Hf O O O O Sr O O Sr Sr Sr O O Sr La O La Sr O O", "tags": "10011100110111100111001010010100011010000001010000110001011001111111010121122121211112211111222221211221122211222122111111112222111221221211222211111111111111111", "positions_angstrom": [[9.992, 4.638, 11.062], [4.109, 6.675, 7.3], [1.584, 4.051, 7.823], [9.671, 10.106, 11.908], [6.034, 6.775, 11.006], [1.082, 4.774, 10.895], [2.352, 7.379, 5.546], [8.678, 5.124, 7.44], [3.207, 2.329, 9.719], [8.763, 3.141, 9.449], [1.629, 8.667, 6.267], [6.916, 7.286, 12.291], [2.056, 10.462, 9.503], [1.541, 8.88, 9.474], [5.549, 10.287, 15.083], [1.655, 8.47, 7.893], [7.398, 9.168, 8.356], [4.556, 0.836, 12.046], [9.149, 9.104, 10.802], [4.42, 2.487, 12.042], [3.836, 0.393, 6.125], [2.869, 3.189, 7.355], [1.567, 8.401, 12.963], [0.127, 3.354, 7.659], [2.361, 7.385, 11.999], [7.943, 5.652, 6.076], [7.91, 9.407, 5.256], [2.541, 8.074, 10.475], [6.96, 10.434, 7.436], [4.543, 0.323, 10.453], [5.672, 6.67, 7.719], [6.789, 10.482, 5.815], [5.194, 10.15, 5.575], [10.475, 8.66, 9.92], [3.336, 0.278, 12.902], [5.534, 3.272, 6.481], [10.255, 7.568, 16.433], [0.074, 8.82, 5.779], [6.182, 8.06, 8.415], [6.534, 6.389, 6.388], [7.602, 4.289, 5.204], [2.514, 9.981, 5.873], [3.943, 3.288, 6.125], [4.472, 4.617, 10.686], [9.007, 8.393, 5.982], [6.586, 10.056, 13.799], [3.984, 0.674, 7.73], [2.973, 6.073, 6.294], [8.116, 2.613, 7.106], [3.692, 1.853, 5.371], [8.832, 2.635, 12.134], [1.618, 4.557, 9.383], [9.042, 3.619, 7.954], [3.614, 4.779, 5.471], [7.008, 1.477, 5.17], [3.658, 6.837, 12.832], [8.846, 6.849, 5.429], [1.38, 6.145, 11.615], [6.95, 6.108, 13.384], [8.65, 8.45, 7.58], [5.913, 5.393, 8.687], [3.475, 0.768, 9.295], [7.73, 4.569, 18.789], [8.648, 3.683, 10.969], [3.552, 3.308, 10.965], [5.929, 5.296, 10.327], [8.389, 7.826, 11.667], [2.066, 3.641, 11.664], [7.038, 2.917, 5.94], [7.95, 9.592, 9.803], [1.665, 5.462, 7.045], [8.047, 10.283, 14.393], [0.451, 5.978, 23.823], [8.365, 4.025, 16.348], [7.639, 5.812, 17.074], [8.091, 7.719, 21.814], [5.371, 0.724, 22.009], [3.274, 5.541, 16.039], [8.136, 2.467, 23.769], [2.572, 7.378, 18.701], [0.446, 2.478, 23.828], [5.234, 1.492, 16.145], [0.796, 7.822, 19.688], [4.029, 5.942, 17.787], [0.745, 4.079, 19.719], [0.444, 9.48, 23.83], [6.843, 4.218, 23.396], [6.192, 7.867, 19.744], [7.065, 9.704, 19.33], [4.994, 4.1, 18.245], [4.611, 9.48, 20.211], [7.133, 1.57, 16.889], [8.091, 4.216, 21.811], [8.135, 9.464, 23.775], [5.37, 4.224, 22.006], [1.593, 7.729, 23.4], [0.121, 0.726, 22.012], [3.482, 9.253, 18.355], [2.841, 7.735, 21.814], [1.768, 2.145, 19.457], [6.062, 0.594, 12.652], [8.091, 0.715, 21.816], [5.37, 7.727, 22.008], [9.822, 2.556, 20.206], [3.47, 2.706, 18.555], [0.118, 7.728, 22.014], [4.255, 2.474, 22.295], [6.842, 7.719, 23.399], [3.124, 9.735, 16.537], [2.453, 4.536, 18.571], [1.591, 0.728, 23.404], [8.14, 5.963, 23.769], [9.506, 2.473, 22.298], [7.132, 2.267, 19.534], [5.694, 2.472, 23.823], [2.887, 9.48, 23.774], [10.468, 9.094, 15.924], [10.382, 3.839, 17.988], [6.153, 4.112, 19.91], [0.255, 0.706, 19.71], [8.508, 2.779, 18.004], [4.692, 0.823, 18.262], [1.68, 9.858, 19.083], [5.944, 0.69, 19.87], [2.842, 4.226, 21.81], [2.892, 5.979, 23.764], [2.889, 2.482, 23.772], [9.508, 5.972, 22.297], [4.673, 2.531, 20.261], [9.969, 9.403, 20.243], [7.534, 7.124, 18.616], [9.504, 9.475, 22.301], [6.84, 0.719, 23.401], [0.543, 6.443, 15.616], [5.698, 5.972, 23.82], [4.259, 5.975, 22.292], [0.153, 5.956, 20.222], [0.12, 4.223, 22.012], [5.213, 5.974, 20.134], [4.979, 7.844, 18.108], [1.596, 4.226, 23.398], [4.254, 9.476, 22.299], [5.693, 9.472, 23.827], [2.841, 0.733, 21.817], [9.748, 0.996, 18.011], [5.805, 5.922, 16.437], [1.172, 0.638, 16.328], [0.406, 2.422, 14.809], [7.189, 4.459, 10.929], [8.173, 2.436, 14.413], [8.116, 9.679, 17.05], [3.53, 8.831, 14.342], [5.611, 2.933, 14.915], [6.282, 8.575, 13.133], [0.661, 1.433, 12.463], [5.001, 5.159, 14.307], [3.266, 2.298, 16.623], [1.139, 4.279, 16.012], [9.81, 8.352, 13.669], [10.342, 7.577, 18.041], [8.651, 7.272, 16.09]]}, "structure_after_r2SCAN": {"cell_angstrom": [10.5, 10.5, 29.0], "elements": "O O Si O O Si O O O O Si Si O Si O O Si Si Si O Si O O O Si Si O O O O Si Si O O O O Si O O O O O Si O Si Si O Si O O O O Si O O O O O O O O Si O Si Si Si O O Si O O O O O Hf O O O O O O Hf Hf Hf Hf O Hf Hf O O O O O O O Hf O Hf O O O O O O Hf O Hf Hf O O Hf O Hf O O O O O Hf Hf Hf O O Hf O O O Hf O O O Hf Hf O O Hf O O O O Hf Hf O O O O Sr O O Sr Sr Sr O O Sr La O La Sr O O", "tags": "10011100110111100111001010010100011010000001010000110001011001111111010121122121211112211111222221211221122211222122111111112222111221221211222211111111111111111", "positions_angstrom": [[9.981, 4.622, 11.062], [4.109, 6.675, 7.3], [1.584, 4.051, 7.823], [9.712, 10.042, 11.868], [6.055, 6.726, 10.968], [1.072, 4.766, 10.893], [2.352, 7.379, 5.546], [8.678, 5.124, 7.44], [3.163, 2.288, 9.728], [8.764, 3.129, 9.435], [1.629, 8.667, 6.267], [6.975, 7.247, 12.21], [2.1, 10.408, 9.556], [1.571, 8.836, 9.466], [5.675, 10.21, 14.948], [1.655, 8.47, 7.893], [7.398, 9.168, 8.356], [4.657, 0.837, 12.0], [9.174, 9.072, 10.748], [4.464, 2.482, 11.996], [3.836, 0.393, 6.125], [2.869, 3.189, 7.355], [1.729, 8.418, 12.859], [0.127, 3.354, 7.659], [2.426, 7.321, 11.917], [7.943, 5.652, 6.076], [7.91, 9.407, 5.256], [2.584, 7.951, 10.378], [6.96, 10.434, 7.436], [4.614, 0.328, 10.409], [5.672, 6.67, 7.719], [6.789, 10.482, 5.815], [5.194, 10.15, 5.575], [10.508, 8.616, 9.896], [3.48, 0.254, 12.888], [5.534, 3.272, 6.481], [10.322, 7.45, 16.223], [0.074, 8.82, 5.779], [6.182, 8.06, 8.415], [6.534, 6.389, 6.388], [7.602, 4.289, 5.204], [2.514, 9.981, 5.873], [3.943, 3.288, 6.125], [4.463, 4.591, 10.639], [9.007, 8.393, 5.982], [6.689, 10.0, 13.652], [3.984, 0.674, 7.73], [2.973, 6.073, 6.294], [8.116, 2.613, 7.106], [3.692, 1.853, 5.371], [8.884, 2.549, 12.051], [1.612, 4.556, 9.385], [9.042, 3.619, 7.954], [3.614, 4.779, 5.471], [7.008, 1.477, 5.17], [3.706, 6.699, 12.7], [8.846, 6.849, 5.429], [1.323, 6.143, 11.64], [7.047, 6.106, 13.328], [8.65, 8.45, 7.58], [5.913, 5.393, 8.687], [3.496, 0.74, 9.296], [7.785, 4.472, 18.554], [8.65, 3.649, 10.952], [3.552, 3.288, 10.943], [5.932, 5.252, 10.308], [8.43, 7.766, 11.556], [2.079, 3.645, 11.653], [7.038, 2.917, 5.94], [7.971, 9.608, 9.786], [1.665, 5.462, 7.045], [8.156, 10.152, 14.242], [0.5, 5.878, 23.563], [8.458, 3.934, 16.134], [7.723, 5.716, 16.85], [8.14, 7.62, 21.554], [5.42, 0.624, 21.749], [3.342, 5.45, 15.835], [8.185, 2.368, 23.508], [2.639, 7.291, 18.474], [0.495, 2.379, 23.568], [5.281, 1.405, 15.957], [0.869, 7.723, 19.453], [4.094, 5.84, 17.586], [0.816, 3.983, 19.474], [0.493, 9.381, 23.569], [6.893, 4.119, 23.136], [6.248, 7.773, 19.478], [7.106, 9.607, 19.074], [5.052, 3.968, 18.0], [4.661, 9.394, 19.964], [7.195, 1.494, 16.693], [8.14, 4.117, 21.55], [8.185, 9.365, 23.514], [5.42, 4.124, 21.746], [1.642, 7.63, 23.14], [0.17, 0.626, 21.752], [3.545, 9.165, 18.125], [2.89, 7.636, 21.553], [1.824, 2.057, 19.256], [6.188, 0.604, 12.553], [8.14, 0.616, 21.556], [5.42, 7.627, 21.748], [9.861, 2.458, 19.942], [3.51, 2.605, 18.323], [0.168, 7.629, 21.753], [4.304, 2.375, 22.035], [6.891, 7.62, 23.139], [3.234, 9.671, 16.313], [2.534, 4.451, 18.38], [1.64, 0.629, 23.143], [8.19, 5.864, 23.509], [9.556, 2.374, 22.037], [7.185, 2.177, 19.314], [5.744, 2.372, 23.563], [2.936, 9.381, 23.513], [10.55, 8.975, 15.743], [10.462, 3.758, 17.75], [6.203, 4.006, 19.653], [0.314, 0.61, 19.446], [8.582, 2.686, 17.791], [4.748, 0.746, 18.031], [1.729, 9.767, 18.81], [6.003, 0.6, 19.627], [2.891, 4.127, 21.55], [2.941, 5.879, 23.504], [2.938, 2.382, 23.512], [9.558, 5.873, 22.037], [4.722, 2.425, 20.019], [10.03, 9.306, 19.986], [7.598, 7.015, 18.393], [9.554, 9.376, 22.04], [6.889, 0.619, 23.14], [0.589, 6.344, 15.359], [5.747, 5.873, 23.56], [4.308, 5.876, 22.031], [0.228, 5.859, 20.0], [0.17, 4.124, 21.752], [5.242, 5.874, 19.866], [5.039, 7.759, 17.856], [1.645, 4.127, 23.138], [4.303, 9.376, 22.038], [5.743, 9.372, 23.566], [2.891, 0.633, 21.556], [9.827, 0.911, 17.745], [5.879, 5.809, 16.262], [1.261, 0.508, 16.054], [0.449, 2.309, 14.6], [7.169, 4.387, 10.927], [8.243, 2.297, 14.289], [8.193, 9.587, 16.798], [3.728, 8.724, 14.195], [5.674, 2.846, 14.744], [6.299, 8.56, 12.962], [0.718, 1.336, 12.306], [5.067, 5.044, 14.142], [3.288, 2.203, 16.399], [1.204, 4.156, 15.745], [9.975, 8.136, 13.492], [10.414, 7.392, 17.825], [8.718, 7.188, 15.866]]}, "run_times": ["melt and quench of 2 cells with the learned potential PET-MAD, 64 runs (161 atoms): 2,054 to 5,359 s each on 4 vCPUs (AMD EPYC, Intel Xeon).", "r²SCAN relaxation, 128 runs (161 atoms): 134 to 1,491 s each on 16 vCPUs (AMD EPYC, Intel Xeon).", "HSE06 single point, 4 runs (161 atoms): 350 to 534 s each on 16 vCPUs (AMD EPYC)."]}